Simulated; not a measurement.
{"step": "AlClF2* → AlF2* + Cl*", "face": "D0₂₃-ZrAl₃(110)", "about": "Part of a network of reactions for the thermal atomic layer deposition of ZrAl3 on itself. The slab was cut from the crystal at rev-vdW-DF2's lattice (a = 4.007, c = 17.296 Å), and is 8.6 Å thick, with its lowest 57% of atoms held and Al outermost. In rev-vdW-DF2 it had the lowest surface energy of 26 endings of 5 low-index faces that aren't polar, each in its smallest cell, at chemical potentials midway between those of the film's equilibria with its two neighbouring solids. In rev-vdW-DF2's tests of this slab with Cl, CO and an adatom, a finer k-mesh than the energies' moved an energy of adsorption by up to 0.03 eV (1.9%), a wider cell (where the site was the same) by 0.01 eV (0.7%), and more held layers by 0.05 eV (3.6%), where the percentages are of those energies' mean size. The film is taken to be this form of the crystal, though it may grow in another, or be amorphous.", "method": "Plane-wave PAW DFT in our DFT code. rev-vdW-DF2 made the structures and vibrations, from starts that learned potentials proposed, and r²SCAN+rVV10, optB88-vdW and RPBE are single points on those structures. optB88-vdW is close kin to rev-vdW-DF2, so their agreement shows little, and RPBE has no dispersion, so it binds large fragments too weakly. A star marks what is adsorbed. Each fragment is alone in its cell on a clean face, where a film that grows is crowded and rough. Energies are electronic, with no zero-point energy unless they say so. The slab is Al66Zr18, with its lowest 48 atoms held, in a cell of 1.47 nm² by 25 Å, with a dipole correction. Its k-mesh is 2×2 shifted for structures and 3×3 shifted for energies, which are extrapolated from a Gaussian smearing of 0.2 eV. Each energy had a search for lower electronic states. rev-vdW-DF2's also tested for a magnet, and the other methods have spin only where it found one. Wavenumbers are with the slab held still, so by the reduced mass the stretch of a bond to one of its atoms is too low, by up to about half where that atom is much the lighter. Reactants and products are each at their lowest found, and apart, from runs that aren't among those timed here. Free molecules and solids were relaxed in rev-vdW-DF2 too, in cells and meshes of their own, and each method has one cutoff for them and the slab. Atoms count as bonded within 1.22 times the sum of their covalent radii plus 0.1 Å, and hollows of different stacking aren't told apart.", "search": "The learned potential PET-MAD began 18 scans and 40 guesses with the bonds half made, and refined the lowest, which it also tried at 24 other places. Another learned potential climbed from 32 copies of the lowest tops. DFT tried 2 of the lowest paths, and a lower one may exist. Moves between sites and conformers are taken to be faster than the step. One calculator jumped between all these structures, which is the likely cause of any warning on its trajectory's energy.", "known_errors": ["Against 15 barriers of small molecules on Ru, Rh, Ir and NiAl, derived from measurements (three are those of functionals that match molecular beams, one of them RPBE), the mean absolute error was 0.41 eV (46% of the mean size) in rev-vdW-DF2, 0.50 (55%) in r²SCAN+rVV10, 0.35 (39%) in optB88-vdW and 0.16 (18%) in RPBE. On average rev-vdW-DF2 put the 7 from the gas 0.56 eV (77%) too low, the 5 splittings on the surface 0.29 eV (31%) too low and the 3 recombinations 0.28 eV (22%) too high. In rev-vdW-DF2, 29 differences between them of over 0.2 eV (0.87 on average) were 58% off, and 86% had the right sign. So rev-vdW-DF2 missed our pass mark (0.2 eV and 25%, with differences under 50% off and 85% right in sign). RPBE met it. Trends between faces are barely tested. No measured case had a halogen, a precursor or a large ligand, or was on Mo or a silicide.", "In all 26 whole reactions that were checked against tabulated enthalpies (of metal halides, carbonyls and RuO₄), all four methods put the way from the gaseous precursor to the film too far uphill, by a mean 1.6 to 1.9 eV a molecule (47% to 57% of the mean size). Their spread doesn't show this error, and how it's shared among the steps is unknown.", "A random 162 steps were searched again on PET-MAD alone, about three times as hard and from another seed. In rev-vdW-DF2 its top was over 0.1 eV lower (about 14% of a typical barrier) in 24, and that much higher in 11. Only 10 of the lower ones were converged saddles that lead to the products, and those were at most 0.5 eV lower.", "As a test of the program alone, VASP made r²SCAN+rVV10 single points on the same structures for 1099 steps of smaller fragments without spin. Its barriers differed from our DFT code's by a mean 0.004 eV (0.6% of their mean size), and by at most 0.03."], "outcome": "The top is a saddle that was converged on DFT's forces, with a negative curvature along its mode. DFT relaxations from its two sides gave the structures before and after it. Those could stop at 0.05 eV/Å, so either may be a shelf and no true minimum.", "top_above_the_reactants_eV": {"rev-vdW-DF2": 0.28, "r²SCAN+rVV10": 0.37, "optB88-vdW": 0.31, "RPBE": 0.27, "range": "0.10 eV, 33% of their mean size (0.09 eV without RPBE)"}, "top_above_the_free_molecule_eV": {"rev-vdW-DF2": -2.04, "r²SCAN+rVV10": -2.19, "optB88-vdW": -2.03, "RPBE": -1.41, "range": "0.78 eV, 41% of their mean size (0.16 eV without RPBE)", "signs": "agree"}, "reaction_energy_eV": {"rev-vdW-DF2": 0.16, "r²SCAN+rVV10": 0.25, "optB88-vdW": 0.2, "RPBE": 0.11, "range": "0.14 eV, 78% of their mean size (0.09 eV without RPBE)", "signs": "agree"}, "rates": {"about": "By transition-state theory, at kT/h over the highest in free energy of the top and the two sides, with no tunnelling, diffusion or count of equivalent paths. Where two fragments meet, a constant is per site, and is to be multiplied by both coverages. The adsorbate's atoms vibrate harmonically on a rigid slab, with imaginary modes and those under 50 cm⁻¹ raised to that, which understates the entropy of what is loosely bound.", "°C": [200, 300, 400], "forward": {"rev-vdW-DF2_zero_point_change_to_the_top_eV": -0.02, "rev-vdW-DF2_prefactor_over_the_top_at_300_°C_per_s": "6.8e+12", "log10_rate_constant_per_s": {"rev-vdW-DF2": [9.9, 10.5, 10.8], "r²SCAN+rVV10": [9.0, 9.7, 10.2], "optB88-vdW": [9.6, 10.2, 10.6], "RPBE": [10.1, 10.6, 11.0], "range": [1.1, 0.9, 0.8], "range_without_RPBE": [0.9, 0.8, 0.6]}}, "backward": {"rev-vdW-DF2_zero_point_change_to_the_top_eV": 0.0, "rev-vdW-DF2_prefactor_over_the_top_at_300_°C_per_s": "2.4e+12", "log10_rate_constant_per_s": {"rev-vdW-DF2": [11.1, 11.3, 11.5], "r²SCAN+rVV10": [11.1, 11.3, 11.5], "optB88-vdW": [11.2, 11.5, 11.6], "RPBE": [10.7, 11.0, 11.2], "range": [0.5, 0.5, 0.4], "range_without_RPBE": [0.1, 0.2, 0.1]}}, "from_the_gas": {"about": "Of an ideal gas that is trapped at every collision, and then either leaves or takes this step, on 15 sites a nm².", "collisions_per_site_and_s_at_10_Pa": [8100.0, 7300.0, 6800.0], "log10_chance_per_collision": {"rev-vdW-DF2": [0.0, 0.0, 0.0], "r²SCAN+rVV10": [0.0, 0.0, 0.0], "optB88-vdW": [0.0, 0.0, 0.0], "RPBE": [0.0, 0.0, 0.0], "range": [0.0, 0.0, 0.0], "range_without_RPBE": [0.0, 0.0, 0.0]}}}, "in_rev-vdW-DF2": {"apart": {"AlClF2*": "Al to 2 Al and 1 Zr; F to 1 Al (×2)", "AlF2*": "Al to 4 Al and 1 Zr; F to 1 Al", "Cl*": "Cl to 2 Al"}, "along_the_path": {"before": {"eV_against_the_top_on_the_structures_mesh": -0.19, "parting_Al1–Cl2_Å": 2.33, "bonded": "Al to 4 Al and 1 Zr; Cl to 1 Al; F to 1 Al"}, "top": {"eV_against_the_top_on_the_structures_mesh": 0.0, "parting_Al1–Cl2_Å": 2.98, "bonded": "Al to 3 Al and 1 Zr; Cl to 1 Al; F to 1 Al"}, "after": {"eV_against_the_top_on_the_structures_mesh": -0.13, "parting_Al1–Cl2_Å": 3.67, "bonded": "Al to 3 Al and 1 Zr; Cl to 2 Al; F to 1 Al"}}, "at_the_top": {"bonds_to_the_slab_Å": {"Al1–Zr(s)": [2.77], "Al1–Al(s)": [2.81, 2.9, 3.05], "Cl2–Al(s)": [2.27], "F3–Al(s)": [1.91]}, "own_bonds_Å": {"Al1–F3": 1.83, "Al1–F4": 1.67}, "bader_charge_e": -1.4, "bader_charges_e": {"Al1": 1.27, "Cl2": -0.83, "F3": -0.97, "F4": -0.88}, "work_function_eV": {"clean": 4.21, "with_it": 4.77}, "d_band_centre_of_the_bonded_atoms_when_clean_eV": 1.24, "largest_move_of_a_slab_atom_Å": 0.17, "wavenumbers_cm-1": "86i 66 81 91 121 152 186 215 256 336 489 788", "structure_Å": "Al1 0.00 0.00 1.28; Cl2 -2.86 -0.06 2.10; F3 0.22 -1.78 1.62; F4 0.40 0.77 2.70; Zr(s) -0.04 0.35 -1.47; Al(s) -2.48 0.86 0.06; Al(s) 2.58 -0.19 -0.34; Al(s) 0.51 -2.35 -0.17"}}, "notes": ["No barrier was sought between the gas and its adsorbed state."], "run_times": ["a search for a fragment's poses with the learned potential PET-MAD (88 atoms): 436 s on 16 vCPUs (Intel Xeon).", "a search for a step's saddles with the learned potential PET-MAD (88 atoms): 717 s on 16 vCPUs (AMD EPYC).", "rev-vdW-DF2 search for a saddle and its ends in our DFT code, with the learned potential PET-MAD choosing the steps (88 atoms): 428 s on 16 vCPUs (AMD EPYC).", "rev-vdW-DF2 relaxation of a slab in our DFT code (84 atoms): 34 s on 16 vCPUs (Intel Xeon).", "rev-vdW-DF2 single point on a slab in our DFT code, with a search for lower electronic states, 3 runs (84 to 88 atoms): 63 to 272 s each on 16 vCPUs (AMD EPYC, Intel Xeon).", "r²SCAN+rVV10 single point on a slab in our DFT code, with a search for lower electronic states, 2 runs (84 to 88 atoms): 99 to 111 s each on 16 vCPUs (AMD EPYC).", "optB88-vdW single point on a slab in our DFT code, with a search for lower electronic states, 2 runs (84 to 88 atoms): 35 to 56 s each on 16 vCPUs (AMD EPYC).", "RPBE single point on a slab in our DFT code, with a search for lower electronic states, 2 runs (84 to 88 atoms): 31 to 34 s each on 16 vCPUs (AMD EPYC, Intel Xeon).", "searches for saddles and their ends with a learned potential, and not DFT (88 atoms): 22 s on one shared H100.", "rev-vdW-DF2 force constants of an adsorbate by finite differences in our DFT code (88 atoms): 1,192 s on 16 vCPUs (Intel Xeon)."]}